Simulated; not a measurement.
{"title": "Al dissolved in Ir", "series": ["Al in elemental metals, on the host's site", "Guests in Ir, on the host's site"], "method": "Plane-wave PAW DFT in our DFT code, in a neutral periodic cell of the ideal crystal, of fixed size, at 0 K, with no zero-point energy or spin–orbit coupling. The learned potential PET-OMat-S 1.0 proposed starting structures, and gives none of the values. r²SCAN relaxed them with quicker settings: a 2×2×2 k-mesh, a smearing of 0.2 eV, coarser grids, larger cores for a host's late metals, and plane waves that fade out around 390 eV. r²SCAN's energies are single points at those structures, on a 6×6×6 mesh (interpolated from a coarser one) with that cutoff at 570 eV and a search for lower electronic and magnetic states, and are extrapolated from a smearing of 0.1 eV to none. PBEsol, RPBE and optB86b-vdW gave single points on the coarse mesh, with spin only where r²SCAN has moments and with those structures stretched to each one's own lattice, and take r²SCAN's correction for the mesh.", "definitions": "A solution energy is that of putting one guest atom in the crystal, and is positive where that costs energy. The guest comes from face-centred cubic Al. A removed host atom joins the host. A relaxation volume is by how much the defect would swell a free crystal, from the cell's pressure. The strain energy is roughly what that swelling would take off the solution energy, and hasn't been taken off. A route's highest saddle includes the making of any vacancy, and so is its activation energy in equilibrium, along its easiest direction. Routes and sites that aren't listed aren't compared, and may be lower.", "known_errors": "These solution energies haven't been checked against measurements. In metals, solutes' activation energies by vacancies were on average 6% off the measured ones, and their differences 74%. That misses our mark for the differences. In tests, a final mesh 1.6 times as dense moved 9 solution energies by 0.03 eV on average (0.9% of their size, and 0.06 eV at most). Cells of twice the size moved 15 solution energies by 0.05 eV on average (1.4% of their size, and 0.19 eV at most). VASP in our DFT code's place moved 9 solution energies by 0.01 eV on average (0.3% of their size, and 0.03 eV at most).", "host": {"name": "Ir", "structure": "face-centred cubic", "space_group": "Fm-3m (225)", "r²SCAN lattice constants, Å": [3.845, 3.845, 3.845], "r²SCAN bulk modulus, GPa": 377, "supercell": "108 sites, at least 11.53 Å from their images"}, "sites": {"on the Ir site": {"solution energy, eV": {"r²SCAN": -1.67, "PBEsol": -1.55, "RPBE": -1.59, "optB86b-vdW": -1.55}, "agreement": "r²SCAN, PBEsol, RPBE and optB86b-vdW put it from -1.67 to -1.55 eV, a spread of 7% of r²SCAN's value.", "in r²SCAN": {"guest's nearest atoms' distances, Å": {"Ir": [2.71, 2.71, 2.71, 2.71, 2.71, 2.71, 2.71, 2.71, 2.71, 2.71, 2.71, 2.71]}, "guest's Bader charge, e": 2.32, "guest's Bader volume, Å³": 4.1, "guest's moment, μB": 0.0, "relaxation volume, Å³": -0.7, "those distances in the perfect crystal, Å": {"Ir": [2.72, 2.72, 2.72, 2.72, 2.72, 2.72, 2.72, 2.72, 2.72, 2.72, 2.72, 2.72]}, "guest's distance from the site, Å": 0.0, "largest move of a host atom, Å": 0.01, "strain energy of the fixed cell, eV": 0.0, "atoms around the guest (x y z from it, Å)": "Ir 0.00 1.92 1.91; Ir 1.92 0.00 1.91; Ir 1.92 1.92 0.00; Ir -1.92 0.00 1.91; Ir 0.00 -1.92 1.91; Ir -1.92 1.91 0.00; Ir 1.92 -1.92 0.00; Ir 0.00 1.91 -1.92; Ir 1.92 0.00 -1.92; Ir -1.92 -1.92 0.00; Ir -1.92 0.00 -1.92; Ir 0.00 -1.92 -1.92"}}}, "compared": {"each route's highest saddle over the guest on its lowest site, eV": {"by vacancies": {"r²SCAN": 4.1, "PBEsol": 4.44, "RPBE": 3.76, "optB86b-vdW": 4.11}}}, "run_times": ["r²SCAN relaxation of the perfect supercell, in our DFT code (108 atoms): 62 s on 16 vCPUs (AMD EPYC).", "r²SCAN single points at the full cutoff, on the fine mesh with a search for lower electronic states, and on the coarse mesh, in our DFT code, 2 runs (108 atoms): 1,034 to 1,418 s each on 16 vCPUs (AMD EPYC).", "single points in PBEsol, RPBE, optB86b-vdW, in our DFT code, 2 runs (108 atoms): 226 to 368 s each on 8 vCPUs (AMD EPYC).", "relaxations of a reference crystal or molecule in each functional, in our DFT code, 4 runs (1 to 4 atoms): 8 to 19 s each on 8 vCPUs (AMD EPYC).", "a search for single sites' forms with the learned potential PET-OMat-S 1.0, which only proposes structures (108 atoms): 57 s on 4 vCPUs (AMD EPYC).", "r²SCAN relaxations of one site, in our DFT code (108 atoms): 91 s on 8 vCPUs (AMD EPYC)."]}